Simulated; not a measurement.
{"formula": "Sr(O2)Br2", "space_group": "C2/m", "property": "relaxed structure and formation energy", "method": {"name": "r²SCAN+rVV10", "program": "dft", "known_error": "On layered crystals in our tests, it missed measured formation enthalpies by 0.08 eV per atom and volumes by 1.9% on average. Its competing phases and elements may have used any of our builds. Put on one zero, their energies agreed within 0.13 meV per atom in nine of ten, but about one magnetic run in fifty ended in another state."}, "notes": ["The hull is built from a list of measured and predicted phases of these elements, in the same method. Most of those were relaxed by a learned potential and then loosely by DFT, which in a few left the potential's cell as it was.", "The formation energy is relative to fcc Sr (ferromagnetic in r²SCAN+rVV10, unlike the real metal; the moments lower that metal by about 8 meV per Sr atom), solid Br₂ and O₂ molecules.", "Our list of phases has no other structure of this formula, so none was compared.", "Its gap is called direct or indirect in the zone of the magnetic cell, which is twice as large as the crystal's primitive cell and folds its bands.", "Where the moments lie on non-metals, the gap in r²SCAN+rVV10 can be far narrower than a hybrid functional's.", "r²SCAN+rVV10 can choose the wrong magnetic order, or give one to a crystal that really has none."], "values": {"formation_energy_eV_per_atom": -1.432, "energy_above_hull_meV_per_atom": 49, "cohesive_energy_eV_per_atom": 3.55, "band_gap_eV": 3.22, "gap_is_direct": false, "least_direct_gap_eV": 3.23, "density_g_per_cm3": 3.1, "volume_Å3_per_atom": 29.92, "magnetic_order": "antiferromagnetic", "kind_of_order_is_decided_in_this_method": true, "net_moment_μB_per_formula_unit": 0.0, "dimensions_of_bonding": 2, "is_polar": false, "nearest_neighbours_Å": {"O–O": 1.21, "Sr–Br": 3.05}, "neighbours": {"Sr": "6 Br at 3.05 Å [SrBr₆ octahedron, angles 83 to 97°]", "Br": "3 Sr at 3.05 Å", "O": "1 O at 1.21 Å"}, "lowest_mixture_of_other_formulas": [{"formula": "SrBr2", "space_group": "P4/n", "share_of_atoms": 0.6, "formation_energy_eV_per_atom": -2.424, "structure_is_from": "the Materials Project"}, {"formula": "O2", "space_group": "C2/m", "share_of_atoms": 0.4, "formation_energy_eV_per_atom": -0.068, "structure_is_from": "the Materials Project"}], "energy_above_that_mixture_meV_per_atom": 49}, "structure": {"cell": {"a": 7.833, "b": 4.558, "c": 8.476, "beta": 98.61}, "sites": [["Sr", "2a", 0, 0, 0], ["Br", "4i", 0.3641, 0, 0.1862], ["O", "4i", 0.0687, 0, 0.476]], "relaxed_in": "r²SCAN+rVV10", "before_relaxation": {"source": "a calculated one from the Alexandria database", "space_group": "C2/m", "cell": {"a": 7.976, "b": 4.604, "c": 9.701, "beta": 95.68}, "sites": [["Sr", "2a", 0, 0, 0], ["Br", "4i", 0.3527, 0, 0.1619], ["O", "4i", 0.0582, 0, 0.4627]]}}, "notes_on_the_results": {"notes": ["DFT reaches this structure both by itself and after a learned potential has taken the relaxation's first steps. No distortion of lower symmetry was looked for, except any that an order of spins or orbitals brings, so the crystal may be unstable against one.", "The lowest orders that were compared lie within 1 meV per magnetic atom of each other, so in this method the crystal would order only below about 10 K, if at all, unless other pairs of spins couple more strongly.", "Through its 6 Br, Sr shares edges with 6 Sr. That count leaves out O.", "The strongest bonds, judged by their lengths, form layers and separate O₂ groups, and the shortest contact between those is Br–O at 3.55 Å."]}, "run_times": {"relaxation_and_ground_state": ["The learned potential PET-MAD, first guess at the structure, which DFT may not use (5 atoms): 9 s on 4 vCPUs (Intel Xeon).", "r²SCAN+rVV10 single point, 16 runs: from 10 s (5 atoms, 42 k-points, light settings) to 19 s (10 atoms, 32 k-points, spin-polarised, light settings) on 4 vCPUs (Intel Xeon), summing to 3.5 min.", "r²SCAN+rVV10 single point, 5 runs (spin-polarised, light settings): from 5 s (10 atoms, 36 k-points) to 15 s (10 atoms, 64 k-points) on 16 vCPUs (Intel Xeon), summing to 39 s.", "r²SCAN+rVV10 relaxation, 5 runs (spin-polarised): from 10 s (10 atoms, 36 k-points, 2 steps) to 31 s (10 atoms, 36 k-points, 9 steps) on 16 vCPUs, summing to 89 s.", "r²SCAN+rVV10 relaxation, 2 runs (5 atoms, spin-polarised): 18 s (42 k-points, 2 steps) and 52 s (36 k-points, 7 steps) on 4 vCPUs (Intel Xeon).", "r²SCAN+rVV10 single point with band energies, 2 runs (10 atoms, 128 k-points, spin-polarised): 11 s (bands at 55 k-points) and 26 s (bands at 85 k-points) on 16 vCPUs (Intel Xeon).", "Together these used 63 vCPU-minutes."]}}